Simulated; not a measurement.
{"formula": "Cs5CuBi2", "space_group": "R-3m", "property": "band gap", "method": {"name": "HSE06, without phonons or spin–orbit coupling, but for the values that name the coupling", "program": "dft", "known_error": "In our tests on 56 compounds of Tl, Pb or Bi, HSE06 without spin–orbit coupling missed the measured gap by 0.5 eV on average, and was usually too wide."}, "notes": ["The change that spin–orbit coupling makes to the gap is from HSE06 made self-consistent with it.", "In our tests on 16 gaps under 4 eV, HSE06 with the coupling was 0.2 eV narrower than measured on average, and it can be 1 eV narrower in an ionic crystal.", "Coordinates of k are in the reciprocal axes of the conventional cell."], "values": {"band_gap_eV": 1.1, "gap_type": "indirect", "valence_top_at": "zone-boundary point k = (0.5, 0, 0.5)", "conduction_bottom_at": "Γ", "least_direct_gap_eV": 1.54, "least_direct_gap_at": "Γ", "band_gap_with_spin_orbit_eV": 0.88, "least_direct_gap_with_spin_orbit_eV": 1.17}, "structure": {"cell": {"a": 6.471, "c": 29.751}, "sites": [["Cs", "3a", 0, 0, 0], ["Cs", "6c", 0, 0, 0.1433], ["Cs", "6c", 0, 0, 0.2842], ["Cu", "3b", 0, 0, 0.5], ["Bi", "6c", 0, 0, 0.4142]], "relaxed_in": "r²SCAN+rVV10", "starting_structure": "a calculated one from the Alexandria database"}, "ground_state": {"method": "r²SCAN+rVV10", "program": "dft", "energy_above_hull_meV_per_atom": 31, "band_gap_eV": 0.95, "band_gap_with_spin_orbit_eV": 0.78, "magnetic_order": "none"}, "run_times": {"this_property": ["HSE06 single point with band energies, 2 runs (8 atoms): 12 s (16 k-points, bands at 1 k-point) and 28 s (49 k-points, bands at 5 k-points) on 16 vCPUs (Intel Xeon).", "HSE06+SOC single point with band energies (8 atoms, 16 k-points, bands at 1 k-point): 48 s on 16 vCPUs (Intel Xeon).", "Together these used 23 vCPU-minutes."]}}